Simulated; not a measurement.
{"formula": "FeSi2", "space_group": "Cmce", "property": "the elastic constants, and the bulk, shear and Young's moduli, in HSE06", "method": {"name": "small strains in HSE06, starting from the crystal as relaxed in HSE06", "program": "dft", "run_in": "HSE06", "as_run": ["The DFT code strained the relaxed crystal in HSE06. Its stresses are corrected for a coarse k-mesh by runs of r²SCAN."], "in_general": "The crystal is relaxed in HSE06, with D3 dispersion if its ground state is in HSE06+D3 or has layers, chains or molecules, and strained slightly along each independent direction, in its magnetic order. Each cell's atoms are relaxed on a coarse k-mesh, and r²SCAN's change of stress on a fine one corrects for that, except in magnetic, correlated or nearly gapless insulators. The moduli are Hill's means at 0 K. The DFT code relaxes the crystal and each strained cell's atoms, and gives the stresses. Our own scripts combine them and fit the constants."}, "notes": ["The DFT code strained the relaxed crystal in HSE06. Its stresses are corrected for a coarse k-mesh by runs of r²SCAN."], "structure": {"cell": {"a": 9.779, "b": 7.65, "c": 7.728}, "sites": [["Fe", "8d", 0.216, 0, 0], ["Fe", "8f", 0, 0.193, 0.185], ["Si", "16g", 0.1269, 0.0439, 0.7271], ["Si", "16g", 0.1284, 0.2268, 0.4496]], "relaxed_in": "HSE06", "starting_structure": "a measured one from the Crystallography Open Database"}, "values": {"bulk_modulus_in_HSE06_in_GPa": 205, "shear_modulus_in_HSE06_in_GPa": 152, "Young's_modulus_in_HSE06_in_GPa": 366}, "notes_on_the_results": {"notes": ["Elastic constants in GPa (atoms relaxed under strains of about 1%, x along a and y in the plane of a and b): C₁₁ = 379, C₁₂ = 108, C₁₃ = 78.1, C₂₂ = 434, C₂₃ = 125, C₃₃ = 421, C₄₄ = 164, C₅₅ = 142, C₆₆ = 148.", "A polycrystal, by Hill's mean: bulk modulus 205 GPa, shear modulus 152 GPa, Young's modulus 366 GPa, Poisson's ratio 0.20.", "Held at HSE06's lattice and not its own, and with its atoms relaxed, r²SCAN gives a bulk modulus of 210 GPa and a shear modulus of 153 GPa."]}, "run_times": {"this_calculation": ["r²SCAN relaxation in a fixed cell for the elastic constants, 7 runs (24 atoms, 192 k-points, 4 steps): 21 to 39 s each on 16 vCPUs (AMD EPYC), summing to 3.7 min.", "HSE06 relaxation in a fixed cell for the elastic constants, 6 runs (24 atoms, 32 k-points): from 28 s (3 steps) to 62 s (4 steps) on 16 vCPUs (AMD EPYC), summing to 4.6 min.", "r²SCAN single point for the elastic constants, 6 runs (24 atoms, 32 k-points): 12 to 14 s each on 4 vCPUs (AMD EPYC), summing to 78 s.", "r²SCAN single point for the elastic constants, 6 runs (24 atoms, 192 k-points): 8 to 52 s each on 16 vCPUs (AMD EPYC), summing to 2.4 min.", "Together these used 2.9 vCPU-hours."]}}